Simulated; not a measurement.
{"formula": "YCo4Sn2Ge4", "space_group": "I-42m", "property": "electric field gradients and quadrupole couplings", "method": {"name": "r²SCAN", "program": "dft", "known_error": "In our tests on 74 crystals, 83 quadrupole couplings of various elements lay typically 10% from the measured ones, and within 25% four times in five, though small ones can be far off."}, "notes": ["The gradients are for atoms at rest. Vzz is the tensor's principal value of largest size. A coupling is the size of eQVzz/h, for the isotope's tabulated quadrupole moment Q (Stone, IAEA, INDC(NDS)-0833, 2021).", "Spin–orbit coupling is left out, which can move the gradients at and beside Sn. In our tests it moved some heavy elements' by next to nothing, and Bi's in Bi₂Se₃ by over half.", "The remaining notes are on the crystal's structure and ground state.", "r²SCAN puts the magnetic metals Cr, Fe and Co too low in energy beside many of their compounds, so one that has been made can seem unstable, most of all where that element is among its competing phases. r²SCAN puts grey tin, the reference for Sn, about 0.1 eV per atom too far below white tin, the metal (against the real difference in Mehl et al., arXiv:2010.07168). So a metal's formation energy can be about 0.1 eV too high for each Sn atom, as our fit to measured intermetallics also finds, with a wide scatter. That changes its energy above the hull only where elemental Sn is a competing phase."], "caution": "Some of these results are doubtful; see the notes after them.", "values": {"sites": {"Y": {"Vzz_1e21_V_per_m2": 4.89, "asymmetry": 0.0}, "Co": {"Vzz_1e21_V_per_m2": -2.61, "asymmetry": 0.46, "Vzz_axis": "at 20° to its shortest bond (to Ge)", "isotope": "59Co", "quadrupole_coupling_size_MHz": 26.6, "highest_NQR_line_MHz": 5.57}, "Sn": {"Vzz_1e21_V_per_m2": 26.1, "asymmetry": 0.0}, "Ge": {"Vzz_1e21_V_per_m2": -15.6, "asymmetry": 0.27, "isotope": "73Ge", "quadrupole_coupling_size_MHz": 74.1, "highest_NQR_line_MHz": 12.3}}}, "structure": {"cell": {"a": 6.539, "c": 8.357}, "sites": [["Y", "2a", 0, 0, 0], ["Co", "8i", 0.1654, 0.1654, 0.4059], ["Sn", "4c", 0, 0.5, 0], ["Ge", "8i", 0.1771, 0.1771, 0.6962]], "relaxed_in": "r²SCAN", "starting_structure": "a calculated one from the Open Quantum Materials Database"}, "ground_state": {"method": "r²SCAN", "program": "dft", "energy_above_hull_meV_per_atom": 65, "magnetic_order": "none"}, "notes_on_the_results": {"notes": ["By Löwdin's projections, Co's d orbitals hold 8.06 electrons, and dxy + dx²−y² − (dxz + dyz)/2 − dz² is −0.02, with z along the axis of Vzz. These counts move charge from anions to cations, so they compare only between sites with like neighbours, and to about 0.03 electron. A positive imbalance makes Vzz more positive, but uneven p orbitals, which aren't counted, often outweigh it.", "At Y, Sn and Ge, a coarser mesh of k-points may change the gradient by up to a quarter, or by 0.04 × 10²¹ V/m² where it is small."]}, "run_times": {"this_property": ["r²SCAN single point with electric field gradients (11 atoms, 10×10×10 k-mesh): 15 s on 16 vCPUs (AMD EPYC).", "r²SCAN single point with electric field gradients (11 atoms, 8×8×8 k-mesh): 33 s on 4 vCPUs (AMD EPYC).", "r²SCAN single point (11 atoms, 8×8×8 k-mesh): 42 s on 4 vCPUs (AMD EPYC).", "Together these used 9.0 vCPU-minutes."]}}